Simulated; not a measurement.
{"formula": "PbSnTe2", "space_group": "R3m", "property": "point defect", "of": {"defect": "Sn on Pb's site"}, "method": {"name": "r²SCAN+rVV10 supercell at one k-point, searched from several starting structures in PBEsol, corrected for its size, and set against HSE06's band edges", "program": "VASP 6.6.1, with our DFT code for the band edges and the permittivity, and pydefect 0.10.1 for the correction", "known_error": "This sort of defect wasn't checked systematically, but donors' levels deeper than 0.1 eV were 0.4 eV from measured ones on average, and anion vacancies' 0.6 eV; formation energies were 0.5 eV off for Schottky and Frenkel pairs, nearly all in halides, and a like calculation of neutral oxygen vacancies was 0.8 eV off."}, "notes": ["Charges from +2 to −2 were calculated, in a supercell of 48 atoms whose images lie 12.2 Å apart. There, at one mean-value k-point, away from Γ, VASP relaxed 15 defect structures with PBEsol, and then, with r²SCAN+rVV10, the best at each charge that the defect held. A relaxation stops, often at its first step in the second functional, once it is predicted to gain under 4 meV more in the first or 8 meV in the second, and that gain is counted. One that runs out of steps may have up to 50 meV left. The size correction (after Kumagai and Oba) uses a static permittivity of 37 to 45 by axis.", "An electron that might trap itself beside it wasn't sought. Only the nearest neighbours are listed, so longer bonds may be left out.", "The remaining notes are on the crystal's structure and ground state.", "Without spin–orbit coupling, the gap in r²SCAN+rVV10 of a compound of Pb, Bi or Po can be far wider than the real one, as it is in PbTe and Bi₂Te₃.", "With spin–orbit coupling a gap in r²SCAN+rVV10 is usually too narrow, so it needn't be nearer the real one than the gap without."], "caution": "Some of these results are doubtful; see the notes after them.", "values": {"host_band_gap_eV": 0.53, "stable_charges": [0], "further_charges_may_be_stable": true, "transition_levels": [], "formation_energy_with_fermi_level_at_valence_band_top_eV": {"0": 0.02}, "formation_energy_with_fermi_level_in_mid_gap_eV": 0.02, "growth_for_these_energies": {"favours_the_defect": "most", "chemical_potentials_from_elements_at_0_K_eV": {"Sn": 0.0, "Pb": -0.41}, "in_equilibrium_with": ["the phases into which the crystal would decompose, in its place", "solid PbTe from the Materials Project", "solid SnTe from the Materials Project"]}}, "structure": {"cell": {"a": 4.42, "c": 24.235}, "sites": [["Pb", "3a", 0, 0, 0], ["Sn", "3a", 0, 0, 0.172], ["Te", "3a", 0, 0, 0.5937], ["Te", "3a", 0, 0, 0.7713]], "relaxed_in": "r²SCAN+rVV10", "starting_structure": "a calculated one from the Alexandria database"}, "ground_state": {"method": "r²SCAN+rVV10", "program": "our DFT code", "energy_above_hull_meV_per_atom": 58, "magnetic_order": "none"}, "notes_on_the_results": {"notes": ["Aligned by the mean electrostatic potential, HSE06's valence-band top lies 0.09 eV below r²SCAN+rVV10's, and its conduction-band bottom 0.10 eV above r²SCAN+rVV10's, whose gap is 0.34 eV with the supercell's settings. Spin–orbit coupling is left out, and may narrow that gap by up to about 1 eV. Unless it is said below, a deep level stays put while those edges move, so its depth changes by that edge's shift.", "At a charge of 0, it has 6 Te at 2.98 to 3.72 Å, where Pb had 6 Te at 3.10 to 3.60 Å. At a charge of −2, it has 6 Te at 3.02 to 3.67 Å, where Pb had 6 Te at 3.10 to 3.60 Å.", "These energies put the crystal 58 meV per atom above its competing phases of other formulas, so it is taken as level with them, which narrows the chemical potentials' range or fixes them.", "These further numbers aren't settled. With a calculated band mass of 0.59 free-electron masses, a hydrogen-like model would bind the hole at a charge of −1 by roughly 0.021 eV.", "At a charge of −2, but for the move of the conduction-band bottom to HSE06's, electrons are bound hardly more deeply than in the perfect crystal, if at all, and may lie on the host. So that charge isn't counted. Whether a charge more negative than 0 is stable isn't known, since that turns on an energy that this method can't give.", "These numbers aren't settled, and are only for information. With the Fermi level at the valence-band top, the formation energy came out at 0.87 eV at a charge of −2. Counted from the valence-band top, the runs put the level (0/−2) at 0.43 eV.", "No growth is in equilibrium with so unstable a crystal. Its own atoms' chemical potentials are on average 0.06 eV higher than those that are used, and one element's may be many times that, which would shift the formation energies, but not the levels.", "The remaining notes are on the crystal's structure and ground state.", "Another structure of this formula, one from the Materials Project in space group R-3m, lies 53 meV per atom below the crystal."]}, "run_times": {"this_property": ["Our DFT code, r²SCAN single point, 2 runs (4 atoms): 5 s (75 k-points) and 8 s (338 k-points) on 4 vCPUs (AMD EPYC).", "Our DFT code, r²SCAN single point with band energies, 5 runs (4 atoms, 196 k-points): from 5 s (bands at 4 k-points) to 13 s (bands at 99 k-points) on 4 vCPUs (AMD EPYC), summing to 41 s.", "Our DFT code, HSE06 single point with band energies (4 atoms, 108 k-points, bands at 9 k-points): 86 s on 16 vCPUs (AMD EPYC).", "Our DFT code, r²SCAN DFPT Γ-point phonons, permittivity and Born charges with their ground state (4 atoms, 196 k-points, 784-point k-mesh for the density and further k-points of its own for the field's response): 44 s on 16 vCPUs (AMD EPYC).", "pydefect, finite-size charge corrections, 13 runs: 3 to 4 s each on 4 vCPUs (AMD EPYC), summing to 41 s.", "Its runs, timed or not, include those on the perfect crystal, and any on an element, but not those behind its hull of competing phases."]}}